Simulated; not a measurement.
{"formula": "TlTbW2O8", "space_group": "C2/c", "property": "refractive index and optical absorption", "method": {"name": "r²SCAN by independent particles, moved to HSE06's gap, without excitons, local fields, phonons or spin–orbit coupling", "program": "our DFT code", "known_error": "We have no test with 4f electrons held in the core, and in our tests on 54 other crystals with direct gaps over 1.2 eV, it missed the refractive index measured below the gap by 3% on average."}, "notes": ["If p, d or f levels of Tl and W form a band edge, spin–orbit coupling mixes them, which can brighten a weak or forbidden transition, though not one that parity forbids, and can shrink the spread between polarisations. The 4f electrons of Tb are held in the core, so every transition from or to them is missing, and the real crystal can absorb light below these onsets.", "The onsets share the error of HSE06's gap. In our tests on 35 oxides of early transition metals to which it gave over 4 eV, HSE06's gap was always wider than the measured one, mostly an edge of absorption, by 1.0 eV on average.", "Coordinates of k are in the reciprocal axes of the conventional cell.", "The remaining notes are on the crystal's structure and ground state.", "Tb is calculated as trivalent, with its 4f electrons held in the core, so their moment and levels are left out. Its PAW file is pslibrary's, regenerated with an added f projector that was set by agreement with VASP.", "Tb's filled 4f level can really lie above the anions' bands, and narrow the gap greatly.", "The gap in r²SCAN is usually too narrow, unless a real 4f level lies inside it.", "The ground state's values with spin–orbit coupling are our DFT code's without it, plus the changes that VASP finds in r²SCAN, since our DFT code can't add it with our PAW files that hold 4f electrons in the core."], "caution": "Some of these results are doubtful; see the notes after them.", "values": {"refractive_index_at_long_wavelengths": 2.23, "electronic_permittivity": 4.97, "refractive_index_at_589_nm": 2.3, "refractive_index_at_589_nm_by_polarisation": {"at 57° from a": 2.27, "at 16° from c": 2.29, "along b": 2.34}, "birefringence_at_long_wavelengths": 0.067, "birefringence_at_589_nm": 0.072, "abbe_number": 24, "onset_of_direct_absorption_at_1_per_μm_eV": 4.42, "onset_above_band_gap_eV": 0.2, "onset_of_direct_absorption_at_10_per_μm_eV": 4.68, "direct_absorption_at_589_nm_per_μm": 0, "efficiency_of_an_ideal_solar_cell_0.5_μm_thick_by_direct_absorption_percent": 0.0}, "structure": {"cell": {"a": 10.694, "b": 10.492, "c": 7.546, "beta": 130.63}, "sites": [["Tl", "4e", 0, 0.2053, 0.25], ["Tb", "4e", 0, 0.7724, 0.25], ["W", "8f", 0.196, 0.4989, 0.7331], ["O", "8f", 0.0244, 0.3929, 0.9716], ["O", "8f", 0.1281, 0.08, 0.6908], ["O", "8f", 0.1896, 0.4276, 0.4412], ["O", "8f", 0.2276, 0.1574, 0.128]], "relaxed_in": "r²SCAN", "starting_structure": "a calculated one from the Materials Project"}, "ground_state": {"method": "r²SCAN", "program": "our DFT code", "energy_above_hull_meV_per_atom": 0, "magnetic_order_without_4f_moments": "none"}, "notes_on_the_results": {"notes": ["Every transition is moved up by 0.71 eV, which makes the least direct gap 4.32 eV, as in HSE06. The band gap in HSE06 is 4.22 eV, and without phonons nothing is absorbed between the two.", "The transition across r²SCAN's least direct gap, at a point near k = (0.01, 1, −0.15), is weak: its Kane energy 2|p|²/m is 0.06 eV, as a mean over polarisations. The first transition at that point whose mean Kane energy is 1 eV or more lies 0.73 eV higher.", "Some polarisation reaches 1 per μm at 4.41 eV, and at 4.58 eV all of them do, a spread of 0.17 eV. The first polarisation lies at 57° from c and the last at 10° from a, 84° apart.", "Up to 11 eV, the mean ε₂, smoothed by 0.1 eV, has peaks of 8.2 at 5.9 eV and 5.1 at 8.9 eV.", "Spin–orbit coupling, which is left out, narrows the least direct gap by an estimated 0.06 eV, and may move the onsets by as much."]}, "run_times": {"this_property": ["Our DFT code, HSE06 single point with band energies (24 atoms, 16 k-points, bands at 4 k-points): 2.0 min on 16 vCPUs (Intel Xeon).", "Our DFT code, r²SCAN single point with independent-particle optics (24 atoms, 60 k-points, 200 bands, k·p interpolation between the k-points): 2.1 min on 4 vCPUs (Intel Xeon).", "Our DFT code, r²SCAN single point with independent-particle optics (24 atoms, 60 k-points, 1 k-point for the optics, 71 empty bands): 93 s on 4 vCPUs (Intel Xeon).", "Together these used 46 vCPU-minutes."]}}